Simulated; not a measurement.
{"formula": "TlCaCo2Cl8", "space_group": "P-1", "property": "core-level shift in X-ray photoemission", "of": {"line": "Cl 2p", "reference": "BiOCl, in space group 129"}, "method": {"name": "r²SCAN without a U or spin–orbit coupling, with a core electron taken out of one atom in a supercell of 48 atoms, and the valence electrons relaxed (ΔSCF). Our own script subtracts the reference crystal's result", "program": "VASP 6.6.1, with our DFT code and pydefect 0.10.1 for a charged supercell's images", "known_error": "Our only tests on halogens were five lines of Cl, Br and I in semiconductors without moments, whose shifts lay from 0.3 eV below rough measured ones to 1.7 above them."}, "notes": ["The spins were started in the crystal's antiferromagnetic order, but without its U. The reference, BiOCl, is calculated with no moments allowed, so any shift includes what the moments themselves do.", "Counted from the valence band's top, as the known error's measurements of such crystals are too, a shift tells as much of that top as of the atom's charge. Counted from the Fermi level, as most spectra are, the line would lie higher by up to that top's real distance from the conduction band. The top is r²SCAN's, whose error differs between kinds of state, so a small shift between two crystals with unlike tops may be the functional's.", "The reference is counted from its valence band's top, so the shift is higher than it would be from its Fermi level, by up to its gap. The reference's hole is corrected for its periodic images, and that is subtracted with it.", "The sites of Cl are numbered as the structure lists them, and a value without a site is the mean over its atoms.", "A positive shift is a higher binding energy than the reference's. The initial-state part is from the level's depth in the ground state, and the screening part is positive where the hole is screened less well than in the reference. Satellites, vibrations and surfaces are left out.", "The level's depth is from the crystal's own cell, and the screening part from two runs of the supercell with the same settings, with the hole and without. There the hole's atom is a species of its own, and the others may have softer PAW files.", "The reference was calculated at its measured structure.", "The remaining notes are on the crystal's structure and ground state.", "In our tests on five chlorides and bromides, the gap in r²SCAN with a U was up to 1.5 eV too narrow.", "r²SCAN+U+rVV10 can choose the wrong magnetic order, or give one to a crystal that really has none."], "caution": "Some of these results are doubtful; see the notes after them.", "structure": {"cell": {"a": 6.291, "b": 6.373, "c": 9.525, "alpha": 71.59, "beta": 72.47, "gamma": 60.49}, "sites": [["Tl", "1a", 0, 0, 0], ["Ca", "1h", 0.5, 0.5, 0.5], ["Co", "2i", 0.2515, 0.2471, 0.2431], ["Cl", "2i", 0.1031, 0.7901, 0.6809], ["Cl", "2i", 0.2013, 0.5749, 0.3142], ["Cl", "2i", 0.3474, 0.303, 0.9965], ["Cl", "2i", 0.4321, 0.0998, 0.672]], "relaxed_in": "r²SCAN+U+rVV10 (U = 2.3 eV on Co)", "starting_structure": "a calculated one from the Alexandria database"}, "values": {"binding_energy_from_the_valence_band_top_eV": 195.99, "binding_energy_shift_eV": 0.49, "initial_state_part_eV": 0.95, "screening_part_eV": -0.46, "binding_energy_from_the_valence_band_top_by_site_eV": {"Cl1": 196.17, "Cl2": 196.19, "Cl3": 195.48, "Cl4": 196.12}, "binding_energy_shift_by_site_eV": {"Cl1": 0.67, "Cl2": 0.69, "Cl3": -0.02, "Cl4": 0.62}, "initial_state_part_by_site_eV": {"Cl1": 1.02, "Cl2": 1.01, "Cl3": 0.82, "Cl4": 0.93}, "screening_part_by_site_eV": {"Cl1": -0.35, "Cl2": -0.32, "Cl3": -0.84, "Cl4": -0.32}, "counted_from": "the valence band's top", "reference_counted_from": "the valence band's top"}, "ground_state": {"method": "r²SCAN+U+rVV10", "program": "our DFT code", "energy_above_hull_meV_per_atom": 129, "magnetic_order": "antiferromagnetic", "kind_of_order_is_decided_in_this_method": false}, "notes_on_the_results": {"notes": ["The binding energy is that of Cl 2p3/2, on a scale that puts BiOCl at 195.5 eV, which we worked out from the spectra of Bhachu et al., 2016. That value is good only to about half an eV.", "The permittivity couldn't be calculated, so the supercell is left charged, with no correction for that. The energies may be too low by 0.1 to 0.3 eV.", "The remaining notes are on the crystal's structure and ground state.", "The crystal's relaxation began in space group R-3 with 12 atoms in the primitive cell, and didn't keep that symmetry.", "The magnetic order is undecided, since the lowest states are too close to rank with confidence."]}, "run_times": {"this_property": ["Our DFT code, r²SCAN DFPT permittivity and Born charges with their ground state (6 atoms, 72 k-points, further k-points of its own for the field's response): 10 s on 4 vCPUs (AMD EPYC).", "pydefect, image-charge correction: 2 s on 4 vCPUs (AMD EPYC).", "Its runs, timed or not, include those on its reference."]}}